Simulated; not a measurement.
{"formula": "Cu3PSe4", "space_group": "I-42m", "property": "point defect", "of": {"defect": "Li on Cu's site", "site": ["Cu", "2a", 0, 0, 0]}, "method": {"name": "r²SCAN supercell at one k-point, searched from several starting structures in PBEsol, corrected for its size, and set against HSE06's band edges", "program": "VASP 6.6.1, with our DFT code for the band edges and the permittivity, and pydefect 0.10.1 for the correction"}, "notes": ["An electron that might trap itself beside it wasn't sought. Only the nearest neighbours are listed, so longer bonds may be left out.", "The remaining notes are on the crystal's structure and ground state.", "r²SCAN puts Cu's and Ag's filled d levels too high, so such a compound's gap is typically 0.6 to 1.1 eV too narrow, and can close."], "caution": "Some of these results are doubtful; see the notes after them.", "structure": {"cell": {"a": 5.497, "c": 10.826}, "sites": [["Cu", "2a", 0, 0, 0], ["Cu", "4d", 0, 0.5, 0.25], ["P", "2b", 0, 0, 0.5], ["Se", "8i", 0.239, 0.239, 0.3767]], "relaxed_in": "r²SCAN", "starting_structure": "a calculated one from the Open Quantum Materials Database"}, "values": {"host_band_gap_eV": 0.95, "stable_charges": [0], "transition_levels": [], "formation_energy_with_fermi_level_at_valence_band_top_eV": {"0": 0.08}, "formation_energy_with_fermi_level_in_mid_gap_eV": 0.08, "growth_for_these_energies": {"favours_the_defect": "most", "chemical_potentials_from_elements_at_0_K_eV": {"Li": -2.13, "Cu": -0.16}, "in_equilibrium_with": ["solid CuSe from our own calculations", "solid Li₄P₂Se₆ (structure by analogy)"]}}, "ground_state": {"method": "r²SCAN", "program": "our DFT code", "energy_above_hull_meV_per_atom": 0, "magnetic_order": "none"}, "notes_on_the_results": {"notes": ["Charges from +2 to −2 were calculated, in a supercell of 48 atoms whose images lie 10.2 Å apart. There, at one mean-value k-point, away from Γ, VASP relaxed 14 defect structures with PBEsol, and then, with r²SCAN, the best at each charge that the defect held. A relaxation stops, often at its first step in the second functional, once it is predicted to gain under 4 meV more in the first or 8 meV in the second, and that gain is counted. One that runs out of steps may have up to 50 meV left. The size correction (after Kumagai and Oba) uses a static permittivity of 14.1 to 14.2 by axis, from our DFT code's perturbation theory with r²SCAN. That functional gives this crystal a direct gap of only 0.28 eV, so the permittivity is a rough one, from a coarse k-mesh that avoids the points of high symmetry. Of two sites it is on the one that is lowest at a charge of 0, by 0.21 eV in PBEsol. Its other charges were started only there, and on another site its levels may differ.", "Aligned by the mean electrostatic potential, HSE06's valence-band top lies 0.54 eV below r²SCAN's, and its conduction-band bottom 0.13 eV above r²SCAN's, whose gap is 0.27 eV with the supercell's settings. Unless it is said below, a deep level stays put while those edges move, so its depth changes by that edge's shift.", "The defect is neutral at every Fermi level, with no level in the gap.", "At a charge of 0, it has 4 Se at 2.53 Å, where Cu had 4 Se at 2.43 Å.", "Another form of this crystal is 4 meV per atom lower, so this one may be unstable to a distortion that this supercell can't hold."], "on_the_method": {"known_error": "This sort of defect wasn't checked systematically, but donors' levels deeper than 0.1 eV were 0.4 eV from measured ones on average, and anion vacancies' 0.6 eV; formation energies were 0.5 eV off for Schottky and Frenkel pairs, nearly all in halides, and a like calculation of neutral oxygen vacancies was 0.8 eV off."}}, "run_times": {"this_property": ["Our DFT code, r²SCAN single point (8 atoms, 75 k-points): 7 s on 4 vCPUs (AMD EPYC).", "Our DFT code, HSE06 single point with band energies (8 atoms, 5×5×5 k-mesh, bands at 3 k-points): 78 s on 16 vCPUs (AMD EPYC).", "Our DFT code, HSE06 single point (8 atoms, 5×5×5 k-mesh): 36 s on 16 vCPUs (AMD EPYC).", "Our DFT code, r²SCAN single point with band energies (8 atoms, 147 k-points, bands at 4 k-points): 11 s on 4 vCPUs (AMD EPYC).", "Our DFT code, r²SCAN DFPT permittivity and Born charges with their ground state (8 atoms, 75 k-points): 13 min on 4 vCPUs (AMD EPYC).", "Our DFT code, r²SCAN DFPT Γ-point phonons with their ground state (8 atoms, 75 k-points): 15 min on 16 vCPUs (AMD EPYC).", "pydefect, finite-size charge corrections, 11 runs: 2 to 3 s each on 4 vCPUs, summing to 24 s.", "Its runs, timed or not, include those on the perfect crystal, and any on an element, but not those behind its hull of competing phases."]}}